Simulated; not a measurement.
{"formula": "Ba2NiTe3O12", "space_group": "R-3m", "property": "infrared spectrum", "method": {"name": "r²SCAN+U (U = 2.4 eV on Ni), from the harmonic vibrations at Γ and the Born charges, with those charges from Berry phases, and with the electronic permittivity in HSE06", "program": "dft", "known_error": "In our tests of r²SCAN on 200 measured infrared and Raman lines of 41 crystals, half of the frequencies were within 1.6% and nine in ten within 7%, soft ones worst, but no intensity was compared with a measurement; none of those tests was on a magnet."}, "notes": ["In our tests HSE06's electronic permittivity was 5% below the measured one in MnO, and 7 to 25% below PBEsol+U's in four oxides.", "By symmetry, the optical modes are 5A1g + 7Eg, seen in Raman spectra alone; 7A2u + 10Eu, seen in infrared spectra alone; and 3A1u + 2A2g, seen in neither.", "Only a few kinds of bond are examined in naming a mode's motion, so it may also stretch others.", "The magnetic order has less symmetry than the atoms, and the modes are averaged over its domains, so any splitting that it causes is left out.", "The lines are at their harmonic, transverse frequencies, and a negative one is imaginary. Stability away from Γ wasn't calculated. Intensities are areas, averaged over directions and for a mole of the formula as it's written. A relative one has the largest as 100, and is null where symmetry forbids the line. Brackets give the direction of the field that is absorbed. Only the main shares of the kinetic energy are given.", "The values leave out spin–orbit coupling.", "The remaining notes are on the crystal's structure and ground state.", "In our tests on oxides of divalent Mn or Ni, the gap in r²SCAN with a U was mostly too narrow, by up to 1.8 eV.", "r²SCAN+U can choose the wrong magnetic order, or give one to a crystal that really has none."], "caution": "Some of these results are doubtful; see the notes after them.", "values": {"infrared_active_lines": 17, "strongest_line_cm-1": null, "as_calculated_for_the_unstable_structure": {"strongest_line_cm-1": 384, "its_intensity_km_per_mol": 4291, "total_intensity_km_per_mol": 12523, "highest_polar_longitudinal_frequency_cm-1": 807, "lines": [{"frequency_cm-1": -35, "symmetry": "Eu (⊥ c)", "relative_intensity": 9, "raman_active": false, "kinetic_energy": "Ba 66%, Te 18%"}, {"frequency_cm-1": 44, "symmetry": "A1g", "relative_intensity": null, "raman_active": true, "kinetic_energy": "Ba 96%"}, {"frequency_cm-1": 46, "symmetry": "A2u (∥ c)", "relative_intensity": 6, "raman_active": false, "kinetic_energy": "Ba 67%, O 15%"}, {"frequency_cm-1": 57, "symmetry": "Eg", "relative_intensity": null, "raman_active": true, "kinetic_energy": "Ba 84%, O 16%"}, {"frequency_cm-1": 71, "symmetry": "Eg", "relative_intensity": null, "raman_active": true, "kinetic_energy": "O 85%"}, {"frequency_cm-1": 128, "symmetry": "A1u", "relative_intensity": null, "raman_active": false, "kinetic_energy": "Te 77%, O 23%"}, {"frequency_cm-1": 162, "symmetry": "Eu (⊥ c)", "relative_intensity": 0, "raman_active": false, "kinetic_energy": "O 36%, Ni 35%, Te 27%"}, {"frequency_cm-1": 174, "symmetry": "Eu (⊥ c)", "relative_intensity": 0, "raman_active": false, "kinetic_energy": "Te 67%, O 30%"}, {"frequency_cm-1": 203, "symmetry": "A1g", "relative_intensity": null, "raman_active": true, "kinetic_energy": "O 97%"}, {"frequency_cm-1": 210, "symmetry": "Eu (⊥ c)", "relative_intensity": 26, "raman_active": false, "kinetic_energy": "Te 45%, O 33%, Ni 22%"}, {"frequency_cm-1": 215, "symmetry": "A2u (∥ c)", "relative_intensity": 7, "raman_active": false, "kinetic_energy": "Ni 75%, O 17%"}, {"frequency_cm-1": 215, "symmetry": "A2g", "relative_intensity": null, "raman_active": false, "kinetic_energy": "O 100%"}, {"frequency_cm-1": 247, "symmetry": "A1u", "relative_intensity": null, "raman_active": false, "kinetic_energy": "O 80%, Te 20%"}, {"frequency_cm-1": 256, "symmetry": "Eu (⊥ c)", "relative_intensity": 6, "raman_active": false, "kinetic_energy": "O 85%"}, {"frequency_cm-1": 260, "symmetry": "Eg", "relative_intensity": null, "raman_active": true, "kinetic_energy": "O 99%"}, {"frequency_cm-1": 281, "symmetry": "A2u (∥ c)", "relative_intensity": 0, "raman_active": false, "kinetic_energy": "O 85%"}, {"frequency_cm-1": 325, "symmetry": "A2u (∥ c)", "relative_intensity": 0, "raman_active": false, "kinetic_energy": "Te 71%, O 16%"}, {"frequency_cm-1": 329, "symmetry": "Eu (⊥ c)", "relative_intensity": 4, "raman_active": false, "kinetic_energy": "O 67%, Te 25%"}, {"frequency_cm-1": 340, "symmetry": "Eg", "relative_intensity": null, "raman_active": true, "kinetic_energy": "O 100%"}, {"frequency_cm-1": 384, "symmetry": "Eu (⊥ c)", "relative_intensity": 100, "raman_active": false, "kinetic_energy": "O 71%, Ni 17%"}, {"frequency_cm-1": 420, "symmetry": "A1g", "relative_intensity": null, "raman_active": true, "kinetic_energy": "O 100%"}, {"frequency_cm-1": 444, "symmetry": "Eg", "relative_intensity": null, "raman_active": true, "kinetic_energy": "O 100%"}, {"frequency_cm-1": 447, "symmetry": "A2u (∥ c)", "relative_intensity": 13, "raman_active": false, "kinetic_energy": "O 78%, Te 19%"}, {"frequency_cm-1": 479, "symmetry": "Eu (⊥ c)", "relative_intensity": 3, "raman_active": false, "kinetic_energy": "O 59%, Te 38%"}, {"frequency_cm-1": 481, "symmetry": "A2u (∥ c)", "relative_intensity": 3, "raman_active": false, "kinetic_energy": "O 82%, Te 18%"}, {"frequency_cm-1": 500, "symmetry": "A1g", "relative_intensity": null, "raman_active": true, "kinetic_energy": "O 100%"}, {"frequency_cm-1": 649, "symmetry": "A2g", "relative_intensity": null, "raman_active": false, "kinetic_energy": "O 100%", "motion": "stretches Te–O"}, {"frequency_cm-1": 661, "symmetry": "Eg", "relative_intensity": null, "raman_active": true, "kinetic_energy": "O 100%", "motion": "stretches Te–O"}, {"frequency_cm-1": 677, "symmetry": "Eu (⊥ c)", "relative_intensity": 75, "raman_active": false, "kinetic_energy": "O 95%", "motion": "stretches Te–O"}, {"frequency_cm-1": 724, "symmetry": "A1u", "relative_intensity": null, "raman_active": false, "kinetic_energy": "O 97%", "motion": "stretches Te–O"}, {"frequency_cm-1": 743, "symmetry": "A2u (∥ c)", "relative_intensity": 38, "raman_active": false, "kinetic_energy": "O 85%", "motion": "stretches Te–O"}, {"frequency_cm-1": 782, "symmetry": "Eu (⊥ c)", "relative_intensity": 0, "raman_active": false, "kinetic_energy": "O 88%", "motion": "stretches Te–O"}, {"frequency_cm-1": 783, "symmetry": "A1g", "relative_intensity": null, "raman_active": true, "kinetic_energy": "O 100%", "motion": "stretches Te–O"}, {"frequency_cm-1": 803, "symmetry": "Eg", "relative_intensity": null, "raman_active": true, "kinetic_energy": "O 100%", "motion": "stretches Te–O"}]}}, "structure": {"cell": {"a": 7.278, "c": 16.966}, "sites": [["Ba", "6c", 0, 0, 0.356], ["Ni", "3a", 0, 0, 0], ["Te", "9d", 0.5, 0, 0.5], ["O", "18h", 0.1315, 0.8685, 0.1904], ["O", "18h", 0.1406, 0.8594, 0.9409]], "relaxed_in": "r²SCAN+U (U = 2.4 eV on Ni)", "starting_structure": "a calculated one from the Alexandria database"}, "ground_state": {"method": "r²SCAN+U", "program": "dft", "energy_above_hull_meV_per_atom": 52, "magnetic_order": "antiferromagnetic", "kind_of_order_is_decided_in_this_method": false}, "notes_on_the_results": {"notes": ["No line or strength counts as a value, since the structure is unstable.", "The Born charges, as means over directions and each element's atoms, are 2.78 for Ba, 2.13 for Ni, 5.31 for Te and −1.97 for O. A line's dipole needn't follow from the mean Born charges, since their principal values run from 4.16 to 6.53 for Te and from −3.62 to −1.25 for O.", "An imaginary frequency means that in r²SCAN+U the crystal would distort along that vibration. Moving the atoms along the vibration at 35i cm⁻¹ would lower the space group to Cm or C2, or further, depending on how its components are combined.", "The remaining notes are on the crystal's structure and ground state.", "The magnetic order is undecided, since the lowest states are too close to rank with confidence. The spins lie 7.0 Å or more apart and hardly couple, so they would be paramagnetic at all but the lowest temperatures.", "The gap depends on the order: in r²SCAN+U and on the same k-points, another state, with a net moment of 2.0 μB per formula unit, has a gap that is 0.10 eV narrower."]}, "run_times": {"this_property": ["r²SCAN+U finite-difference Γ-point phonons with their ground state (36 atoms, 32 k-points, spin-polarised): 13 min on 16 vCPUs (AMD EPYC).", "r²SCAN+U single point with Berry-phase polarisation, 32 runs (36 atoms, 4×4×4 k-mesh, spin-polarised): 19 s to 1.9 min each on 16 vCPUs (AMD EPYC), summing to 41 min.", "HSE06 single point (36 atoms, 15 k-points, spin-polarised): 41 s on 16 vCPUs (AMD EPYC).", "HSE06 DFPT permittivity and Born charges with their ground state (36 atoms, 15 k-points, spin-polarised): 80 min on 32 vCPUs (AMD EPYC).", "Together these used 57 vCPU-hours."]}}